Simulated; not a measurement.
{"formula": "CsOsIrP2", "space_group": "I-4m2", "property": "Mössbauer parameters", "of": {"nucleus": "193Ir"}, "method": {"name": "r²SCAN", "program": "dft", "known_error": "These runs use's own PAW data, which differ from the ground state's."}, "notes": ["Spin–orbit coupling is left out, which can move the gradients at and beside Os and Ir. In our tests it moved some heavy elements' by next to nothing, and Bi's in Bi₂Se₃ by over half."], "structure": {"cell": {"a": 3.983, "c": 14.376}, "sites": [["Cs", "2a", 0, 0, 0], ["Os", "2c", 0, 0.5, 0.25], ["Ir", "2d", 0, 0.5, 0.75], ["P", "4e", 0, 0, 0.3347]], "relaxed_in": "r²SCAN", "starting_structure": "a calculated one from the Open Quantum Materials Database"}, "values": {"sites": {"Ir": {"isomer_shift_mm_per_s": -0.28, "quadrupole_splitting_mm_per_s": 3.75, "Vzz_1e21_V_per_m2": 24.3, "asymmetry": 0, "Vzz_axis": "along c"}}}, "ground_state": {"method": "r²SCAN", "program": "dft", "energy_above_hull_meV_per_atom": 0, "magnetic_order": "none"}, "notes_on_the_results": {"notes": ["The parameters are for atoms at rest. Velocities are for the γ ray of 73 keV. The splitting has the sign of eQVzz, for the ground level's tabulated quadrupole moment Q of +751 mb (Stone, IAEA, INDC(NDS)-0833, 2021).", "By Löwdin's projections in the DFT code, Ir's d orbitals hold 8.07 electrons, and dxy + dx²−y² − (dxz + dyz)/2 − dz² is −0.27, with z along the axis of Vzz. These counts move charge from anions to cations, so they compare only between sites with like neighbours, and to about 0.03 electron. A positive imbalance makes Vzz more positive, but uneven p orbitals, which aren't counted, often outweigh it.", "The isomer shift is against Ir metal, from the density at the nucleus by a straight line that is fitted to the measured shifts of 7 sites. So few sites make the known error itself unsure, and five of them are complex ions, which we calculated in salts of our own choice."]}, "run_times": {"this_property": ["r²SCAN single point with electric field gradients (5 atoms, 3,456 k-points): 50 s on 4 vCPUs (Intel Xeon).", "r²SCAN single point with electric field gradients on a coarser k-mesh as a check (5 atoms, 1,728 k-points): 19 s on 4 vCPUs (Intel Xeon).", "r²SCAN single point (5 atoms, 800 k-points): 25 s on 4 vCPUs (Intel Xeon).", "Together these used 6.3 vCPU-minutes."]}}